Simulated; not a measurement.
{"formula": "CuAuSb", "space_group": "P4/nmm", "property": "plasma frequency and Fermi velocity", "method": {"name": "r²SCAN", "program": "The DFT code and BoltzTraP2 26.3.1", "known_error": "In our tests on 28 metals, its plasma frequencies missed the measured ones by 13% in the median and were mostly too high, most of all in the magnets Fe and FeSn, at 1.7 and 2.6 times the measured."}, "notes": ["BoltzTraP2 interpolated the bands from 168 irreducible k-points. The sums over the Fermi surface are at 300 K, without spin–orbit coupling. The plasma frequency is Drude's, unscreened. All electrons are taken to have one mean free path λ, which isn't calculated. Correlations that make electrons heavier are left out."], "structure": {"origin_choice": 2, "cell": {"a": 4.206, "c": 6.33}, "sites": [["Cu", "2a", 0.75, 0.25, 0], ["Au", "2c", 0.25, 0.25, 0.2673], ["Sb", "2c", 0.25, 0.25, 0.7099]], "relaxed_in": "r²SCAN", "starting_structure": "a calculated one from the Alexandria database"}, "values": {"plasma_frequency_eV": 7.1, "rms_fermi_velocity_1e5_m_per_s": 9.7, "resistivity_times_mean_free_path_1e-16_ohm_m2": 10.1, "lowest_plasma_frequency_eV": 6.56, "highest_plasma_frequency_eV": 7.35, "resistivity_times_mean_free_path_along_best_axis_1e-16_ohm_m2": 9.7, "resistivity_times_mean_free_path_along_worst_axis_1e-16_ohm_m2": 10.9}, "ground_state": {"method": "r²SCAN", "program": "dft", "energy_above_hull_meV_per_atom": 70, "magnetic_order": "none"}, "notes_on_the_results": {"notes": ["The plasma frequency is 7.35 eV in the ab plane and 6.56 along c, with a root mean square of 7.10. On their own k-mesh, these sums have 0.38 states per eV and atom at the Fermi level.", "The resistivity times λ is 9.70 × 10⁻¹⁶ Ω m² in the ab plane and 10.9 along c, with a harmonic mean of 10.1."]}, "run_times": {"this_property": ["r²SCAN single point with band energies, 2 runs (6 atoms, 392 k-points): 12 s (bands at 75 k-points) and 12 s (bands at 168 k-points) on 4 vCPUs (AMD EPYC).", "r²SCAN single point with band energies (6 atoms, 392 k-points, bands at 320 k-points): 11 s on 16 vCPUs (AMD EPYC).", "BoltzTraP2, band interpolation and Boltzmann transport, 2 runs (6 atoms, 6 bands): 7 s (75 irreducible k-points) and 14 s (168 irreducible k-points) on 4 vCPUs.", "Together these used 5.9 vCPU-minutes."]}}